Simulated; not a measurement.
{"material": "amorphous Bi₆₁Zr₃₁Ba₈ oxide", "family": "optical oxide films and glasses", "design": {"base": "Bi", "second": "Zr", "second_percent": 31, "third": "Ba", "third_percent": 8, "fourth": null, "fourth_percent": 0}, "nominal_atomic_percent": {"Ba": 3.06, "Bi": 23.33, "O": 61.76, "Zr": 11.85}, "method": "One cell of this glass, which learned potentials quenched from the melt and DFT then relaxed. One cell's values scatter about the glass's. Springs kept the hot anions from pairing. So fast a quench leaves more disorder than a real glass has, and the composition may really crystallise or unmix. VASP then calculated the cells in r²SCAN+rVV10 at one k-point, without spin. A learned potential proposes how the ions follow a strain or a field, and directions in which it slides are pinned. That can leave one cell's modulus a fifth too high. The moduli are Voigt's averages, an upper bound. Neighbours are counted within 1.32 times the cation's usual distance to its three nearest anions, and their means are over the cations. The mean bond length averages each kind of bond's median. The formation energy is from the elements' crystals and molecules, with no correction. The electrons' responses are plain r²SCAN's. The spectrum is of independent electrons on a finer mesh, with the empty bands raised by HSE06's shift. Tauc's line is fitted where α is 30,000 to 200,000 per cm, and no gap is given where it ends well below the cells' lowest transitions. The index is at 633 nm, from ε∞ in a finite field, with that spectrum's dispersion.", "check_against_measurements": {"summary": "Against measurements on dense films and bulk glasses of oxides and oxynitrides, this method's mean error, and its root-mean-square error in a change, were: density 1% low and 5% (45 cases); Young's modulus 18% low and 21% (29 cases); index 1% high and 3% (34 cases); dielectric constant κ 3% low and 37% (76 cases); Tauc gap 13% low and 23% (31 cases, and 1 with no value). Over amorphous materials of all sorts, they were 1% high and 2% for 50 bond lengths, and 1% high and 13% for 53 coordination numbers. No formation energy or thermal conductivity was compared.", "properties": {"density": {"bar": "met", "least_change_taken_as_resolved": "12%"}, "Young's modulus": {"bar": "missed, with an error in a change of 21% (23% among films), against a bar of 11% and 64% for predicting no change", "least_change_taken_as_resolved": "26%"}, "refractive index": {"bar": "missed, with an error in a change of 4.1% among films, against a bar of 3.5% and 19% for predicting no change", "least_change_taken_as_resolved": "7%"}, "dielectric constant κ": {"bar": "missed, with an error in a change of 37% (45% among films), against a bar of 15% and 90% for predicting no change", "least_change_taken_as_resolved": "57%"}, "Tauc gap": {"bar": "missed, with an error in a change of 23%, against a bar of 9% and 39% for predicting no change", "least_change_taken_as_resolved": "26%"}, "mean bond length": {"bar": "missed, with an error in a change of 2.7% among films, against a bar of 2% and 22% for predicting no change", "least_change_taken_as_resolved": "4%"}, "mean coordination number": {"bar": "missed, with an error in a change of 13% (15% among films), against a bar of 10% and 69% for predicting no change", "least_change_taken_as_resolved": "17%"}}}, "known_limit": "In the comparison with measurements, five of nine films with much La or Zr had a calculated κ of 1.6 to 1.8 times the measured one, though two of LaLuO₃ had a third too little. So a rise in κ that comes from adding either may not be real.", "atoms_in_the_cell": {"Ba": 3, "Bi": 24, "O": 63, "Zr": 12}, "density_g_per_cm3": 7.306, "youngs_modulus_gpa": 66.248, "mean_coordination": 5.59, "mean_bond_length_angstrom": 2.286, "formation_energy_ev_per_atom": -2.227, "bulk_modulus_gpa": 49.181, "shear_modulus_gpa": 25.969, "hse06_gap_between_levels_at_gamma_ev": 3.223, "failures": ["It gave no response to a field. The electrons didn't reach self-consistency."], "structure_from_the_learned_potential": {"cubic_cell_side_angstrom": 12.103, "positions_angstrom": {"Ba": [[10.158, 11.835, 6.27], [1.526, 6.895, 0.253], [8.967, 5.607, 6.575]], "Bi": [[3.219, 5.845, 4.47], [11.964, 10.299, 3.085], [4.595, 0.351, 10.681], [2.26, 0.39, 1.455], [0.026, 8.25, 6.45], [4.119, 9.862, 2.028], [12.097, 2.125, 3.696], [9.124, 6.868, 11.628], [8.88, 5.212, 2.758], [10.913, 9.446, 10.067], [2.514, 6.445, 8.457], [5.564, 6.776, 1.238], [10.97, 3.65, 0.34], [5.606, 8.837, 10.617], [4.788, 9.078, 7.278], [4.151, 2.877, 7.969], [7.207, 2.9, 4.991], [1.841, 11.554, 6.043], [3.912, 2.046, 4.519], [2.188, 10.113, 9.188], [8.657, 11.9, 10.623], [6.65, 0.017, 7.827], [0.678, 3.21, 7.023], [8.209, 9.386, 1.927]], "O": [[4.627, 4.846, 8.493], [4.166, 2.255, 1.303], [3.879, 0.082, 2.826], [1.819, 2.415, 2.675], [6.469, 11.523, 9.849], [6.653, 8.525, 8.8], [2.093, 10.191, 1.68], [7.739, 10.627, 6.958], [11.078, 1.73, 8.197], [0.427, 7.528, 4.457], [3.708, 3.138, 10.521], [10.254, 1.958, 1.648], [0.516, 4.087, 4.755], [6.765, 8.716, 3.298], [4.692, 7.419, 5.97], [0.849, 11.487, 7.912], [9.04, 2.211, 10.693], [4.023, 8.13, 0.699], [11.207, 4.935, 2.078], [10.197, 8.782, 11.91], [2.806, 5.718, 10.4], [4.653, 11.353, 0.46], [5.723, 6.751, 11.021], [0.762, 0.079, 2.995], [2.637, 9.649, 6.968], [7.576, 7.775, 6.291], [8.903, 4.479, 0.387], [8.491, 0.655, 8.625], [6.351, 1.268, 11.857], [10.128, 5.842, 4.344], [9.958, 4.533, 8.831], [6.531, 3.978, 10.79], [10.203, 9.17, 6.712], [4.286, 5.132, 0.619], [7.398, 11.654, 2.026], [3.859, 8.116, 8.95], [6.998, 8.812, 0.325], [1.893, 11.88, 10.518], [8.3, 2.968, 6.996], [0.257, 10.475, 5.175], [5.395, 2.518, 6.138], [9.76, 7.547, 9.03], [7.462, 2.255, 1.838], [0.559, 1.361, 5.676], [4.633, 6.885, 3.356], [8.912, 7.059, 1.737], [1.783, 2.177, 8.684], [2.791, 3.531, 6.509], [0.354, 2.24, 10.96], [11.084, 6.028, 11.236], [0.806, 7.462, 9.338], [4.093, 10.962, 9.008], [7.22, 5.679, 4.34], [8.982, 10.074, 9.485], [10.919, 11.718, 10.34], [5.831, 1.599, 3.751], [4.038, 4.013, 3.639], [1.956, 5.616, 2.707], [8.699, 1.384, 4.546], [10.139, 11.399, 3.269], [0.797, 4.697, 9.024], [11.473, 6.291, 7.054], [1.569, 4.197, 0.293]], "Zr": [[3.034, 3.882, 1.685], [11.312, 6.076, 9.123], [8.438, 8.87, 7.797], [12.054, 5.685, 3.773], [1.777, 3.602, 10.435], [9.392, 2.645, 8.654], [6.349, 7.379, 4.717], [8.909, 0.833, 2.647], [4.821, 4.949, 10.564], [5.728, 0.932, 1.736], [0.385, 0.767, 9.62], [7.639, 2.914, 11.954]]}}, "structure_relaxed_by_dft": {"cubic_cell_side_angstrom": 11.961, "positions_angstrom": {"Ba": [[10.014, 11.752, 6.153], [1.448, 6.927, 0.225], [8.818, 5.543, 6.564]], "Bi": [[3.165, 5.713, 4.482], [11.859, 10.09, 3.017], [4.312, 0.345, 10.516], [2.205, 0.402, 1.399], [0.042, 8.197, 6.343], [3.994, 9.695, 2.088], [11.929, 2.073, 3.623], [8.943, 6.868, 11.507], [8.782, 5.079, 2.708], [10.819, 9.447, 10.094], [2.529, 6.324, 8.266], [5.584, 6.695, 1.275], [10.806, 3.653, 0.215], [5.552, 8.789, 10.552], [4.821, 8.904, 7.17], [4.065, 2.8, 7.896], [7.081, 2.853, 4.938], [1.824, 11.425, 6.079], [3.818, 1.927, 4.433], [2.204, 9.835, 9.076], [8.286, 11.713, 10.693], [6.421, 11.941, 7.838], [0.627, 3.199, 6.916], [8.191, 9.325, 1.938]], "O": [[4.504, 4.838, 8.334], [4.069, 2.145, 1.199], [3.794, 0.016, 2.824], [1.817, 2.381, 2.606], [6.329, 11.128, 9.844], [6.529, 8.442, 8.644], [1.937, 9.949, 1.668], [7.657, 10.602, 6.884], [10.928, 1.64, 8.214], [0.396, 7.541, 4.288], [3.713, 3.089, 10.392], [10.239, 2.036, 1.665], [0.584, 4.054, 4.689], [6.582, 8.646, 3.161], [4.635, 7.17, 5.944], [0.784, 11.268, 7.934], [9.063, 2.213, 10.755], [4.043, 8.029, 0.639], [11.065, 4.915, 2.024], [10.064, 8.78, 11.937], [2.828, 5.676, 10.274], [4.527, 11.18, 0.467], [5.841, 6.646, 10.9], [0.753, 0.061, 2.989], [2.526, 9.399, 6.92], [7.442, 7.763, 6.183], [8.677, 4.56, 0.327], [8.15, 0.771, 8.787], [6.354, 1.197, 11.63], [10.003, 5.718, 4.343], [9.874, 4.47, 8.817], [6.515, 3.817, 10.283], [10.059, 9.098, 6.542], [4.443, 4.953, 0.593], [7.346, 11.513, 1.903], [3.829, 8.024, 8.867], [7.097, 8.771, 0.204], [2.039, 11.803, 10.479], [8.253, 2.882, 6.921], [0.282, 10.342, 5.127], [5.337, 2.274, 6.098], [9.583, 7.431, 8.822], [7.358, 2.276, 1.773], [0.544, 1.304, 5.662], [4.528, 6.819, 3.308], [8.751, 6.983, 1.763], [1.795, 2.156, 8.592], [2.746, 3.493, 6.385], [0.394, 2.242, 10.904], [10.983, 6.073, 11.105], [0.827, 7.461, 9.16], [4.016, 10.942, 8.709], [7.109, 5.606, 4.249], [8.913, 10.025, 9.388], [10.922, 11.56, 10.489], [5.764, 1.517, 3.661], [4.037, 3.926, 3.589], [1.959, 5.554, 2.646], [8.628, 1.412, 4.448], [10.014, 11.294, 3.165], [0.837, 4.688, 8.877], [11.374, 6.173, 6.922], [1.555, 4.227, 0.29]], "Zr": [[3.015, 3.875, 1.652], [11.179, 6.075, 9.002], [8.374, 8.813, 7.7], [11.903, 5.644, 3.714], [1.801, 3.61, 10.31], [9.248, 2.593, 8.644], [6.251, 7.298, 4.623], [8.831, 0.869, 2.556], [4.86, 4.935, 10.395], [5.655, 0.883, 1.653], [0.389, 0.736, 9.591], [7.497, 2.94, 11.737]]}}, "run_times": ["melt and quench on the learned potential PET-MAD-S 1.6 (with VASP's single points, to correct its pressure), 6 runs (97 to 102 atoms): 8,204 to 10,113 s each on 4 vCPUs (AMD EPYC).", "r²SCAN+rVV10 relaxation in VASP, 6 runs (97 to 102 atoms): 480 to 3,542 s each on 16 vCPUs (AMD EPYC, Intel Xeon).", "r²SCAN response to a field in VASP, 2 runs (97 to 102 atoms): 2,500 to 3,489 s each on 16 vCPUs (AMD EPYC, Intel Xeon).", "r²SCAN+rVV10 force constants in VASP (102 atoms): 774 s on 16 vCPUs (AMD EPYC).", "r²SCAN+rVV10 elastic constants in VASP, 6 runs (97 to 102 atoms): 1,030 to 1,699 s each on 16 vCPUs (AMD EPYC, Intel Xeon).", "HSE06 levels in VASP, 4 runs (97 to 102 atoms): 222 to 403 s each on 16 vCPUs (AMD EPYC, Intel Xeon).", "r²SCAN optical spectrum in VASP, 4 runs (97 to 102 atoms): 557 to 1,676 s each on 16 vCPUs (AMD EPYC, Intel Xeon).", "r²SCAN response to a field in VASP, with no result, 2 runs: 3,245 to 5,184 s each on 16 vCPUs (AMD EPYC, Intel Xeon).", "a step, with no result: 3,471 s on 16 vCPUs (AMD EPYC)."]}